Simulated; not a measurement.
{"formula": "RbMgCl3", "space_group": "P6_3/mmc", "property": "refractive index and optical absorption", "method": {"name": "r²SCAN+rVV10 by independent particles, moved to HSE06's gap, without excitons, local fields, phonons or spin–orbit coupling", "program": "dft", "known_error": "In our tests on 54 crystals with direct gaps over 1.2 eV, it missed the refractive index measured below the gap by 3% on average, while Abbe numbers were about a quarter too high, and absorption near the edge was often only half the measured."}, "notes": ["The onsets rest on HSE06's gap, which is too narrow in such halides, and leave out excitons, which lower a real edge and so take back part of that error. In our tests on five, that gap lay from 1.5 eV under the measured edge of absorption to 0.3 above it.", "The remaining notes are on the crystal's structure and ground state.", "The gap of a halide in r²SCAN+rVV10 is typically 25 to 35% too narrow, by our tests."], "structure": {"cell": {"a": 7.041, "c": 17.482}, "sites": [["Rb", "2b", 0, 0, 0.25], ["Rb", "4f", "1/3", "2/3", 0.0872], ["Mg", "2a", 0, 0, 0], ["Mg", "4f", "1/3", "2/3", 0.6608], ["Cl", "6h", 0.5063, 0.0126, 0.25], ["Cl", "12k", 0.166, 0.332, 0.5819]], "relaxed_in": "r²SCAN+rVV10", "starting_structure": "a measured one from the Crystallography Open Database"}, "values": {"refractive_index_at_long_wavelengths": 1.67, "electronic_permittivity": 2.81, "refractive_index_at_589_nm": 1.69, "refractive_index_at_589_nm_by_polarisation": {"across c": 1.69, "along c": 1.7}, "birefringence_at_long_wavelengths": 0.002, "birefringence_at_589_nm": 0.002, "abbe_number": 52, "onset_of_direct_absorption_at_1_per_μm_eV": 6.71, "onset_above_band_gap_eV": 0.39, "onset_of_direct_absorption_at_10_per_μm_eV": 7.65, "direct_absorption_at_589_nm_per_μm": 0, "efficiency_of_an_ideal_solar_cell_0.5_μm_thick_by_direct_absorption_percent": 0.0}, "ground_state": {"method": "r²SCAN+rVV10", "program": "dft", "energy_above_hull_meV_per_atom": 0, "magnetic_order": "none"}, "notes_on_the_results": {"notes": ["Every transition is moved up by 0.60 eV, which makes the least direct gap 6.32 eV, as in HSE06. That is also its band gap.", "The transition across r²SCAN+rVV10's least direct gap, at Γ, is forbidden or nearly so: its Kane energy 2|p|²/m is under 0.01 eV. The first transition at that point whose mean Kane energy is 1 eV or more lies 0.28 eV higher.", "Direct absorption that is under 1 per μm, but can still matter in a thick piece, begins at the least direct gap of 6.32 eV.", "Some polarisation reaches 1 per μm at 6.65 eV, and at 6.77 eV all of them do, a spread of 0.12 eV. By axis, it is first reached at 6.65 eV across c and 6.77 eV along c.", "Up to 13 eV, the mean ε₂, smoothed by 0.1 eV, has a peak of 5.6 at 10.0 eV."]}, "run_times": {"this_property": ["HSE06 single point with band energies (30 atoms, 18 k-points, bands at 2 k-points): 30 s on 32 vCPUs (AMD EPYC).", "r²SCAN+rVV10 single point with independent-particle optics (30 atoms, 32 k-points, 267 bands, k·p interpolation between the k-points): 94 s on 4 vCPUs (AMD EPYC).", "r²SCAN+rVV10 single point with independent-particle optics (30 atoms, 32 k-points, 1 k-point for the optics, 86 empty bands): 23 s on 16 vCPUs (AMD EPYC).", "Together these used 28 vCPU-minutes."]}}